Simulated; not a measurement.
{"formula": "Y3SbO7", "space_group": "P-1", "property": "Mössbauer parameters", "of": {"nucleus": "121Sb"}, "method": {"name": "r²SCAN", "program": "dft", "known_error": "In our tests its isomer shifts missed 16 measured ones by 0.5 mm/s on average, and its quadrupole couplings missed 83 measured ones of various elements, three of them Sb's, by 10% in the median."}, "notes": ["The parameters are for atoms at rest. Velocities are for the γ ray of 37.13 keV. The coupling is eQVzz, for the ground level's tabulated quadrupole moment Q of −543 mb (Stone, IAEA, INDC(NDS)-0833, 2021). A site's number counts its element's sites in the structure's order.", "The isomer shift is against InSb, from the density at the nucleus by a straight line that is fitted to the measured shifts of 16 sites. In our tests that line put InSb itself at +0.47 mm/s, and not at zero. How well it ranks similar crystals hasn't been tested.", "Spin–orbit coupling is left out, which can move the gradients at and beside Sb. In our tests it moved some heavy elements' by next to nothing, and Bi's in Bi₂Se₃ by over half.", "The remaining notes are on the crystal's structure and ground state.", "The gap in r²SCAN is typically 20 to 30% too narrow, by our tests."], "values": {"sites": {"Sb1": {"isomer_shift_mm_per_s": 8.15, "quadrupole_coupling_mm_per_s": -5.64, "Vzz_1e21_V_per_m2": 12.9, "asymmetry": 0.41, "Vzz_axis": "along c"}, "Sb2": {"isomer_shift_mm_per_s": 8.06, "quadrupole_coupling_mm_per_s": 4.92, "Vzz_1e21_V_per_m2": -11.2, "asymmetry": 0.56, "Vzz_axis": "towards a neighbouring O"}}, "mean_isomer_shift_mm_per_s": 8.1}, "structure": {"cell": {"a": 6.373, "b": 6.429, "c": 7.508, "alpha": 73.21, "beta": 89.81, "gamma": 81.93}, "sites": [["Y", "2i", 0.262, 0.4721, 0.3858], ["Y", "2i", 0.2647, 0.4652, 0.8831], ["Y", "2i", 0.4602, 0.9947, 0.2514], ["Sb", "1a", 0, 0, 0], ["Sb", "1b", 0, 0, 0.5], ["O", "2i", 0.0713, 0.6684, 0.6106], ["O", "2i", 0.0758, 0.6788, 0.047], ["O", "2i", 0.0971, 0.9356, 0.2669], ["O", "2i", 0.2886, 0.0635, 0.5165], ["O", "2i", 0.2902, 0.0664, 0.9528], ["O", "2i", 0.4412, 0.3513, 0.1656], ["O", "2i", 0.4548, 0.3612, 0.6573]], "relaxed_in": "r²SCAN", "starting_structure": "a guess, made by putting other elements into another crystal's structure, and relaxing or resizing it with learned potentials"}, "ground_state": {"method": "r²SCAN", "program": "dft", "energy_above_hull_meV_per_atom": 0, "magnetic_order": "none"}, "notes_on_the_results": {"notes": ["By Löwdin's projections, Sb1's valence shell holds 0.98 s and 1.77 p electrons, of which the p orbital along the axis of Vzz holds 0.58 electrons, and the two across it 0.60 each on average; Sb2's valence shell holds 0.98 s and 1.77 p electrons, of which the p orbital along the axis of Vzz holds 0.59 electrons, and the two across it 0.59 each on average. These counts move charge from anions to cations, so they compare only between sites with like neighbours, and to about 0.03 electron. In our tests an imbalance of under 0.2 electron followed the gradient poorly. In a few test crystals an s electron was worth about −19 mm/s of shift, and a p electron +1."]}, "run_times": {"this_property": ["r²SCAN single point with electric field gradients (22 atoms, 144 k-points): 13 s on 16 vCPUs (AMD EPYC).", "r²SCAN single point (22 atoms, 144 k-points): 25 s on 16 vCPUs (AMD EPYC).", "Together these used 10 vCPU-minutes."]}}